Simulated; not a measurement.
{"formula": "Cu3NbTe2S2", "space_group": "Cmm2", "property": "lattice thermal conductivity", "of": {"temperature_K": 300}, "method": {"name": "the phonons' Boltzmann equation with three-phonon, four-phonon and isotope scattering, and wave-like tunnelling between branches, on forces from r²SCAN", "program": "The DFT code, phono3py 4.13 and FourPhonon 1.3, with our own scripts for the force constants", "known_error": "In our test of r²SCAN near 300 K on 44 crystals that are bonded in three dimensions, it lay typically 13% above single crystals' measured values and 50% above polycrystals', and one in ten was off by a factor of 2."}, "notes": ["Te and S are ordered here on sites with like surroundings, over which a real sample may mix them at random. The conductivity is the ordered model's. Scattering by disorder is left out, so the disordered alloy's may be several times lower, above all where it mixes unlike masses.", "The conductivity is a mean over directions, for the perfect lattice as it is at 0 K, whether or not that survives to this temperature.", "The force constants were fitted to the forces in 178 randomly displaced supercells, with Born charges found by perturbation theory with r²SCAN.", "The strongest bonds set the cubic forces' share, which says little of a loosely held atom.", "The carriers' medians are weighted by the heat that each mode carries, and that of the free path needn't be the product of the other two. These medians follow whichever modes still carry the heat, so more scattering can raise them.", "Branches are counted from the lowest at each wavevector.", "The phonons' mesh has 1,386 wavevectors, and a listed mode's share of the heat is that of all its equivalent wavevectors together. The modes nearest Γ also stand for the longer waves that the mesh misses, so their shares, and those of the lowest frequencies, depend on the mesh.", "Tunnelling between branches is in the conductivity, and is left out of the shares of the heat and of the medians.", "The grains' walls are taken to scatter every phonon. The values by axis within one grain include tunnelling.", "An element's sites are numbered in the order in which the structure lists them.", "Wavevectors q are in the reciprocal axes of the conventional cell.", "The values leave out spin–orbit coupling.", "The remaining notes are on the crystal's structure and ground state.", "r²SCAN puts Cu's and Ag's filled d levels too high, so such a compound's gap is typically 0.6 to 1.1 eV too narrow, and can close."], "structure": {"cell": {"a": 7.96, "b": 8.292, "c": 5.693}, "sites": [["Cu", "2a", 0, 0, 0], ["Cu", "4c", 0.25, 0.25, 0.467], ["Nb", "2a", 0, 0, 0.4872], ["Te", "4d", 0.2726, 0, 0.7507], ["S", "4e", 0, 0.2266, 0.2506]], "relaxed_in": "r²SCAN", "starting_structure": "a calculated one, made by putting other elements into a structure from the Materials Project or the Crystallography Open Database and relaxing it with the learned potential PET-OMat"}, "values": {"conductivity_W_per_m_K": 5.3, "conductivity_by_axis_W_per_m_K": {"a": 5.5, "b": 5.4, "c": 5.0}, "isotopically_pure_conductivity_W_per_m_K": 5.4, "conductivity_in_100_nm_grains_W_per_m_K": 2.9, "conductivity_by_axis_within_one_100_nm_grain_W_per_m_K": {"a": 3.0, "b": 3.0, "c": 2.6}, "frequency_below_which_heat_is_carried_in_100_nm_grains_cm-1": {"50%": 45, "90%": 72}, "percent_of_heat_by_the_lowest_three_branches_in_100_nm_grains": 87, "lattice_thermal_diffusivity_mm2_per_s": 3.2, "isochoric_heat_capacity_MJ_per_m3_K": 1.64, "heat_carriers": {"median_free_path_nm": 77, "median_speed_km_per_s": 1.9, "median_lifetime_ps": 40, "percent_of_heat_capacity_that_carries_half_the_heat": 1.3}, "frequency_below_which_heat_is_carried_cm-1": {"50%": 41, "90%": 63}, "percent_of_heat_by_frequency_cm-1": {"0 to 20": 13, "20 to 30": 18, "30 to 40": 17, "40 to 50": 26, "50 to 60": 14, "60 to 70": 6, "70 to 80": 3, "over 80": 3}, "percent_of_heat_by_branch": {"1": 28, "2": 32, "3": 33, "4": 3, "5": 2, "6": 0, "7 to 24": 2}, "modes_that_carry_the_most_heat": [{"branch": 3, "at": "q = (1/9, 0, 1/11)", "equivalent_wavevectors": 4, "frequency_cm-1": 26, "speed_km_per_s": 3.5, "lifetime_ps": 91, "percent_of_heat": 2.1}, {"branch": 3, "at": "q = (0, 0, 1/11)", "equivalent_wavevectors": 2, "frequency_cm-1": 20, "speed_km_per_s": 3.7, "lifetime_ps": 130, "percent_of_heat": 2.0}, {"branch": 3, "at": "q = (1/9, 0, 0)", "equivalent_wavevectors": 2, "frequency_cm-1": 20, "speed_km_per_s": 4.2, "lifetime_ps": 110, "percent_of_heat": 1.8}, {"branch": 3, "at": "q = (1/9, 1/7, 1/11)", "equivalent_wavevectors": 8, "frequency_cm-1": 32, "speed_km_per_s": 3.3, "lifetime_ps": 46, "percent_of_heat": 1.8}, {"branch": 3, "at": "q = (0, 1/7, 0)", "equivalent_wavevectors": 2, "frequency_cm-1": 21, "speed_km_per_s": 3.5, "lifetime_ps": 96, "percent_of_heat": 1.5}, {"branch": 3, "at": "q = (1/9, 1/7, 0)", "equivalent_wavevectors": 4, "frequency_cm-1": 28, "speed_km_per_s": 3.7, "lifetime_ps": 50, "percent_of_heat": 1.4}, {"branch": 2, "at": "q = (1/9, 1/7, 1/11)", "equivalent_wavevectors": 8, "frequency_cm-1": 21, "speed_km_per_s": 2.3, "lifetime_ps": 70, "percent_of_heat": 1.3}, {"branch": 3, "at": "q = (1/9, 1/7, 2/11)", "equivalent_wavevectors": 8, "frequency_cm-1": 44, "speed_km_per_s": 2.9, "lifetime_ps": 51, "percent_of_heat": 1.2}], "heat_capacity_weighted_anharmonic_linewidth_percent_of_frequency": 1.7, "cubic_forces_at_classical_thermal_displacements_percent_of_harmonic": 19, "four_phonon_percent_of_heat_carrying_phonons_scattering": 11, "tunnelling_percent_of_conductivity": 1}, "ground_state": {"method": "r²SCAN", "program": "dft", "energy_above_hull_meV_per_atom": 15, "magnetic_order": "none"}, "notes_on_the_results": {"notes": ["The conductivity would be 14% higher without four-phonon scattering, and unchanged in the relaxation-time approximation.", "Our own correction for the longest sound waves, which phono3py's mesh samples poorly, gives 9% of the conductivity.", "By the fitted force constants, the lowest optical mode at Γ is 71 cm⁻¹, with 53% of its kinetic energy on Te and 42% on Cu (27% on Cu2 and 15% on Cu1); and the lowest mode of the waves that double the cell, at q = (0, 0, 1/2), is 39 cm⁻¹, moving the atoms mostly along b, with 52% of its kinetic energy on Te, 30% on Cu (29% on Cu2) and 13% on Nb. Under 40 cm⁻¹ the fit can be off by tens of cm⁻¹, and can hide a weak instability. A mode can be low because its atoms are heavy, so these shares needn't show which atom is held most loosely.", "A separate calculation of its harmonic spectrum, by frozen waves, found no imaginary mode at its own wavevectors."]}, "run_times": {"this_property": ["Drawing of randomly displaced supercells: 1 s on 4 vCPUs (AMD EPYC).", "r²SCAN single point, 62 runs: from 7 s (32 atoms, 12 k-points) to 20 s (40 atoms, 12 k-points) on 16 vCPUs (AMD EPYC), summing to 13 min.", "r²SCAN single point, 120 runs: from 12 s (24 atoms, 12 k-points) to 36 s (40 atoms, 6 k-points) on 4 vCPUs (AMD EPYC), summing to 46 min.", "r²SCAN DFPT permittivity and Born charges with their ground state (8 atoms, 96 k-points, further k-points of its own for the field's response): 24 s on 16 vCPUs (AMD EPYC).", "phono3py and FourPhonon, phonon Boltzmann transport with three-phonon scattering and randomly sampled four-phonon processes, after a fit of force constants to given forces (8 atoms, 1,386 three-phonon q-points): 4.1 min on 16 vCPUs (AMD EPYC).", "Together these used 7.7 vCPU-hours."]}}